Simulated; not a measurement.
{"formula": "LaOF", "space_group": "P4/nmm", "property": "point defect", "of": {"defect": "interstitial H"}, "method": {"name": "r²SCAN supercell at one k-point, searched from several starting structures in PBEsol, corrected for its size, and set against HSE06's band edges", "program": "VASP 6.6.1, with our DFT code for the band edges and the permittivity, and pydefect 0.10.1 for the correction", "known_error": "Hydrogen's levels were 0.07 eV from measured ones on average in eight semiconductors, though in wide gaps it came out deep where a shallow state is also seen; formation energies were 0.5 eV off for Schottky and Frenkel pairs, nearly all in halides, and a like calculation of neutral oxygen vacancies was 0.8 eV off."}, "notes": ["Charges from +1 to −1 were calculated, in a supercell of 48 atoms whose images lie 10.0 Å apart. There, at one mean-value k-point, away from Γ, VASP relaxed eleven defect structures with PBEsol, and then, with r²SCAN, the best at each charge that the defect held. A relaxation stops, often at its first step in the second functional, once it is predicted to gain under 4 meV more in the first or 8 meV in the second, and that gain is counted. One that runs out of steps may have up to 50 meV left. The size correction (after Kumagai and Oba) uses a static permittivity of 11.1 to 15.7 by axis.", "Only its likeliest places were calculated, so a lower one may have been missed. Only the nearest neighbours are listed, so longer bonds may be left out. HSE06 often makes so wide a gap too narrow, by a few tenths of an eV or, in the widest, by over 2 eV, so levels may lie further from one edge or both than is given, and one just inside the true gap may be missed. The edges' error also passes into the formation energies of charged states, and of those with a shallow or localised carrier.", "The remaining notes are on the crystal's structure and ground state.", "The gap in r²SCAN is typically 20 to 30% too narrow, by our tests."], "caution": "Some of these results are doubtful; see the notes after them.", "structure": {"origin_choice": 2, "cell": {"a": 4.076, "c": 5.827}, "sites": [["La", "2c", 0.25, 0.25, 0.2156], ["O", "2a", 0.75, 0.25, 0], ["F", "2b", 0.75, 0.25, 0.5]], "relaxed_in": "r²SCAN", "starting_structure": "a calculated one from the Materials Project"}, "values": {"host_band_gap_eV": 6.36, "stable_charges": [1, -1], "transition_levels": [{"charges": "+1/-1", "above_valence_band_eV": 3.43, "below_conduction_band_eV": 2.93}], "formation_energy_with_fermi_level_at_valence_band_top_eV": {"+1": -1.42, "0": 2.95, "-1": 5.44}, "formation_energy_with_fermi_level_in_mid_gap_eV": 1.76, "growth_for_these_energies": {"favours_the_defect": "most", "chemical_potentials_from_elements_at_0_K_eV": {"H": -0.71}, "in_equilibrium_with": ["H₂ gas at 1000 K and 1 bar"]}}, "ground_state": {"method": "r²SCAN", "program": "our DFT code", "energy_above_hull_meV_per_atom": 0, "magnetic_order": "none"}, "notes_on_the_results": {"notes": ["Aligned by the mean electrostatic potential, HSE06's valence-band top lies 0.66 eV below r²SCAN's, and its conduction-band bottom 0.63 eV above r²SCAN's, whose gap is 5.08 eV with the supercell's settings. Unless it is said below, a deep level stays put while those edges move, so its depth changes by that edge's shift.", "The level (+1/−1) takes more than one electron at once (negative U), and there the charge 0 lies 0.94 eV higher.", "At a charge of +1, it has 1 O at 0.97 Å. At a charge of −1, it has 4 F at 2.60 Å, 4 O at 2.61 Å and 6 La at 2.65 to 3.04 Å.", "Much of the conduction-band bottom lies on La, whose 4f levels r²SCAN misplaces, so the defect's levels are less sure than usual.", "H₂ is taken as no richer than at 1000 K and 1 bar, and all else is at 0 K. Steam and hydrogen's other gaseous compounds are counted only as solids at 0 K, so in a crystal that hydrogen reduces easily the true formation energy is higher. With the Fermi level less than 1.42 eV above the valence-band top, or less than 0.92 eV below the conduction-band bottom, its energy is below zero, so it would form until it had pushed the Fermi level back."]}, "run_times": {"this_property": ["Our DFT code, r²SCAN single point (6 atoms, 96 k-points): 8 s on 4 vCPUs (Intel Xeon).", "Our DFT code, HSE06 single point with band energies (6 atoms, 64 k-points, bands at 4 k-points): 23 s on 16 vCPUs (AMD EPYC).", "Our DFT code, r²SCAN single point with band energies (6 atoms, 245 k-points, bands at 4 k-points): 9 s on 4 vCPUs (Intel Xeon).", "Our DFT code, r²SCAN DFPT Γ-point phonons, permittivity and Born charges with their ground state (6 atoms, 96 k-points, further k-points of its own for the field's response): 34 s on 4 vCPUs (Intel Xeon).", "pydefect, finite-size charge corrections, 11 runs: 2 to 3 s each on 4 vCPUs (AMD EPYC), summing to 30 s.", "Its runs, timed or not, include those on the perfect crystal, and any on an element, but not those behind its hull of competing phases."]}}